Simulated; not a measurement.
{"formula": "La6GeSe5", "space_group": "C2/m", "property": "optical response and colour of a metal", "method": {"name": "r²SCAN+rVV10", "program": "dft", "known_error": "In our tests on 21 metals, its reflectance near 633 nm missed the measured one by 4 percentage points in the median, but by 19 to 28 in copper, TiN and AuAl₂, and in an earlier test by 38 in VN."}, "notes": ["The spectrum is that of independent particles, without local fields or spin–orbit coupling. The free electrons' damping isn't calculated, but taken as 0.1 eV. The transitions between bands are smeared by 0.1 eV, and their lifetimes, which would smooth peaks and dips, are left out.", "A reflectance is a flat surface's at normal incidence, and the colour is that of its mirror reflection in daylight. They and ε are means over polarisations. The film is free-standing and has that mean ε, and the sunlight is AM1.5G. The sphere is far smaller than the wavelength, and a value for a range is a mean over photon energy. The dip is the lowest clear local minimum from 390 to 750 nm, and its place is only rough.", "r²SCAN+rVV10 misplaces the f levels of La, so the transitions from or to them are unreliable.", "The lowest plasmon is taken as the first energy at which ε₁ rises through zero with an ε₂ under 2, or under 5 if that zero is sharp. The strongest peak of energy loss can lie far higher."], "values": {"unscreened_plasma_energy_of_free_electrons_eV": 4.23, "polarisation_of_plasmon_and_onset": "none, as they are those of the mean ε", "lowest_plasmon_eV": 1.49, "interband_onset_eV": null, "width_of_clear_window_above_plasmon_eV": 0.0, "reflectance_percent": {"450 nm": 19, "550 nm": 24, "633 nm": 26, "650 nm": 26}, "permittivity_at_633_nm": {"ε1": 2.6, "ε2": 5.5}, "dip_in_reflectance": {"wavelength_nm": 460, "reflectance_percent": 19}, "interband_ε2": {"0.5 eV": 8.4, "0.75 eV": 2.2, "1 eV": 1.2, "1.25 eV": 0.91, "1.5 eV": 1.2, "2 eV": 5.2, "3 eV": 4.6, "5 eV": 7.6}, "colour_CIELAB": {"L*": 57, "a*": -1, "b*": 7, "C*": 7}, "sunlight_absorbed_by_an_opaque_piece_percent": 56, "daylight_through_a_10_nm_film_percent": 60, "width_of_hyperbolic_range_eV": 0.0, "absorption_of_a_small_sphere_in_water_um2_per_um3": {"400 to 700 nm": 18, "700 to 1350 nm": 22}, "mean_interband_ε2_from_800_to_2500_nm": 2.0}, "structure": {"cell": {"a": 7.487, "b": 12.969, "c": 7.502, "beta": 109.44}, "sites": [["La", "4i", 0.2457, 0, 0.7541], ["La", "8j", 0.2457, 0.1637, 0.2459], ["Ge", "2a", 0, 0, 0], ["Se", "2d", 0, 0.5, 0.5], ["Se", "4g", 0, 0.3332, 0], ["Se", "4h", 0, 0.1677, 0.5]], "relaxed_in": "r²SCAN+rVV10", "starting_structure": "a calculated one from the Alexandria database"}, "ground_state": {"method": "r²SCAN+rVV10", "program": "dft", "energy_above_hull_meV_per_atom": 0, "magnetic_order": "none"}, "notes_on_the_results": {"notes": ["With the transitions between bands, the lowest plasmon lies at 1.49 eV, where the mean ε₁ rises through zero and ε₂, with the free electrons' part, is 1.7.", "Up to 8 eV, the mean ε₂ of the transitions between bands has local peaks of 5.2 at 2.0 eV, 5.1 at 3.2 eV and 9.5 at 5.3 eV. It is already over 1 at 0.3 eV, the lowest energy that is looked at, so no onset is given. But it falls under 1 higher up. Counting only energies below 5 eV, it stays there longest from 1.16 eV, and that stretch ends at 1.45 eV. It is over 1 at the plasmon, so no clear window, in which it would stay under 1, opens there.", "Between 0.5 and 5 eV, a small sphere of it in water absorbs with its most prominent peak at 1.35 eV, where its cross-section for each volume is 90 μm² per μm³ and ε is −3.4 + 1.6i. The sphere's plasmon needs ε₁ near −3.5 and a small ε₂.", "From 7.14 eV to 7.37 eV, ε₁ is negative for one polarisation and positive for another. But to count as hyperbolic it has to be larger in size than ε₂ in both, and no such range is 0.05 eV wide. Within that stretch it comes nearest at 7.32 eV, where ε is −0.36 + 7.4i at 24° from c and 0.35 + 7.4i along b."]}, "run_times": {"this_property": ["r²SCAN+rVV10 single point with independent-particle optics (12 atoms, 192 k-points, 48-point k-mesh for the optics, 249 bands, k·p interpolation between the k-points): 93 s on 16 vCPUs (AMD EPYC)."]}}